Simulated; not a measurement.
{"formula": "IrSbSe", "space_group": "P2_13", "property": "large polarons", "method": {"name": "r²SCAN, by Fröhlich's model and Feynman's solution of it, from the band masses, the Born charges and the vibrations at Γ", "program": "dft", "known_error": "In our tests on six simple semiconductors and halides, the electrons' coupling lay within 20% of the value that follows from measurements in five (listed by Devreese, arXiv:cond-mat/0004497) and was half of it in CuCl (whose measured phonon we took from memory), and holes, edges of d or f bands and compounds of Pb, Bi or Po weren't tested."}, "notes": ["Spin–orbit coupling is left out. Where the edge is made of the p, d or f levels of Ir or Sb or Se, it can change a mass severalfold, and the other values change with the mass.", "Masses are in electron masses, at the polar phonons' energy from each band edge, and α is the Fröhlich coupling. The model leaves out short-range forces, which can trap a carrier whatever its α.", "Here k is in the reciprocal vectors of the cell that is given.", "The remaining notes are on the crystal's structure and ground state.", "The gap in r²SCAN is typically 20 to 30% too narrow, by our tests."], "caution": "Some of these results are doubtful; see the notes after them.", "values": {"electron_frohlich_coupling": null, "electron_polaron_binding_meV": null, "electron_polaron_mass_m_e": null, "hole_frohlich_coupling": 0.213, "hole_polaron_binding_meV": 5.4, "hole_polaron_mass_m_e": 0.42, "mean_longitudinal_polar_phonon_meV": 25}, "structure": {"cell": {"a": 6.229}, "sites": [["Ir", "4a", 0.254, 0.254, 0.254], ["Sb", "4a", 0.626, 0.626, 0.626], ["Se", "4a", 0.8703, 0.8703, 0.8703]], "relaxed_in": "r²SCAN", "starting_structure": "a calculated one from the Materials Project"}, "ground_state": {"method": "r²SCAN", "program": "dft", "energy_above_hull_meV_per_atom": 0, "magnetic_order": "none"}, "notes_on_the_results": {"notes": ["ε∞ is 15.90 and ε₀ is 20.4, and 1/ε∞ − 1/ε₀, as a mean over directions, is 0.0139. The longitudinal polar modes that screen most lie between 20 and 30 meV.", "Electrons, at a point near k = (0.45, 0.45, 0.45): the conductivity mass is 0.46, and α uses ⟨√m⟩² = 0.54. Summed over the polar modes, α is 0.24, and with a mean phonon of 25 meV the length √(ħ/2mω) is 16.7 Å. The polaron is bound by 6.1 meV, and its mass is 0.48. With the band's anisotropy, the coupling is taken to add to the polaron's mass as α = 0.29 would in a round band. By direction and band, the masses run from about 0.29 to 1.8 or more, so one mass stands for them only roughly. None of these numbers for the electrons counts as a value, since in r²SCAN another valley at a point near k = (0.2, 0, 0.15), or a flat stretch of the band, lies within 0.05 eV of their edge, and the model leaves that out.", "Holes, at a point near k = (0.38, 0.35, 0): the conductivity mass is 0.41, and α uses ⟨√m⟩² = 0.43. Summed over the polar modes, α is 0.21, and with a mean phonon of 25 meV the length √(ħ/2mω) is 18.7 Å. The polaron is bound by 5.4 meV, and its mass is 0.42.", "With so narrow a calculated gap, ε∞ and a light band's mass can be far off, and the polarons' values with them."]}, "run_times": {"this_property": ["r²SCAN DFPT Γ-point phonons, permittivity and Born charges with their ground state (12 atoms, 54 k-points, 54-point k-mesh for the density and further k-points of its own for the field's response): 41 s on 16 vCPUs (AMD EPYC).", "r²SCAN single point with band energies, 2 runs (12 atoms, 54 k-points): 20 s (bands at 197 k-points) and 35 s (bands at 134 k-points) on 16 vCPUs.", "r²SCAN single point with band energies, 4 runs (12 atoms, 54 k-points): from 6 s (bands at 1 k-point) to 8 s (bands at 10 k-points) on 4 vCPUs (AMD EPYC), summing to 28 s.", "Together these used 27 vCPU-minutes."]}}